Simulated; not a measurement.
{"formula": "La3AsN", "space_group": "C2/m", "property": "magnetic ground state among collinear orders", "method": {"name": "r²SCAN+rVV10", "program": "dft", "known_error": "On metals with no moment on V to Ni or in an f shell in our tests, it told rightly whether a magnet has a net moment or is an antiferromagnet in 4 of 7, gave moments to 7 of 18 that have no magnetic order, and made weak magnets' moments several times too large. Its competing phases and elements may have used any of our builds. Put on one zero, their energies agreed within 0.13 meV per atom in nine of ten, but about one magnetic run in fifty ended in another state."}, "notes": ["The moments are spins alone, and a site's is that within a sphere whose radius is about 0.4 of its atom's shortest bond.", "A label such as La2 counts that element's sites, in the structure's order.", "r²SCAN+rVV10 can give a metal moments that are too large, or that the real one lacks, and can choose the wrong order."], "caution": "Some of these results are doubtful; see the notes after them.", "values": {"magnetic_order": "antiferromagnetic", "kind_of_order_is_decided_in_this_method": true, "net_moment_μB_per_formula_unit": 0.0, "site_moments_μB": {"La2": [0.2, -0.2], "La3": [0.05, -0.05]}, "list_of_orders": [{"order": "the ground state's order (spins opposed in none of the La2–La2 pairs at 5.19 Å, none at 6.62 Å and all at 8.37 Å)", "energy_meV_per_magnetic_atom": -13.6}, {"order": "spins opposed in half of the La2–La2 pairs at 6.62 Å and all at 8.37 Å (0.2 μB on only half of the La)", "energy_meV_per_magnetic_atom": -5.9}, {"order": "parallel spins", "energy_meV_per_magnetic_atom": 0}, {"order": "spins opposed in all of the La2–La2 pairs at 5.19 Å, all at 6.62 Å and all at 8.37 Å", "energy_meV_per_magnetic_atom": 14.2}]}, "structure": {"cell": {"a": 16.217, "b": 4.116, "c": 8.387, "beta": 96.73}, "sites": [["La", "4i", 0.0402, 0, 0.3147], ["La", "4i", 0.1563, 0, 0.972], ["La", "4i", 0.3296, 0, 0.38], ["As", "4i", 0.3129, 0, 0.7561], ["N", "4i", 0.0899, 0, 0.5927]], "relaxed_in": "r²SCAN+rVV10", "starting_structure": "a calculated one from the Alexandria database"}, "ground_state": {"method": "r²SCAN+rVV10", "program": "dft", "energy_above_hull_meV_per_atom": 104}, "notes_on_the_results": {"notes": ["By their coarse meshes of k-points, the list's energies can be several meV off.", "Spins are parallel out to 8.37 Å, and opposed in all of the La2–La2 pairs at 8.39 Å and in all at 8.89 Å. The spins form alternating (001) layers, 8.3 Å apart.", "This is the lowest state found from 14 collinear starts. The list's distances and energies, per magnetic atom, are from rougher runs with fewer k-points, on the structure relaxed from parallel spins. With the two compared states relaxed and with the full k-points, this state lies 15.7 meV per magnetic atom below parallel spins. The list leaves out further states, from +15.4 up. The atoms that count as magnetic here are 1/3 of the La."]}}